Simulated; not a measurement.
{"formula": "Mo2Se3S", "space_group": "P-6m2", "property": "point defect", "of": {"defect": "S vacancy"}, "method": {"name": "HSE06 supercell at one k-point, with the atoms held where r²SCAN+rVV10 left them after a search in PBEsol, and corrected for its size", "program": "VASP 6.6.1, with our DFT code for the band gap and the permittivities, and pydefect 0.10.1 for the correction", "known_error": "Seven anion vacancies' levels were 0.5 eV from measured ones on average."}, "caution": "Some of these results are doubtful; see the notes after them.", "values": {"stable_charges": null, "transition_levels": null}, "structure": {"cell": {"a": 3.27, "c": 25.868}, "sites": [["Mo", "1a", 0, 0, 0], ["Mo", "1b", 0, 0, 0.5], ["Mo", "2h", "1/3", "2/3", 0.2456], ["Se", "2g", 0, 0, 0.1811], ["Se", "2g", 0, 0, 0.3102], ["Se", "2h", "1/3", "2/3", 0.4355], ["S", "2h", "1/3", "2/3", 0.059]], "relaxed_in": "r²SCAN+rVV10", "starting_structure": "a calculated one from the Alexandria database"}, "ground_state": {"method": "r²SCAN+rVV10", "program": "our DFT code", "energy_above_hull_meV_per_atom": 9, "magnetic_order": "none"}, "notes_on_the_results": {"notes": ["Charges from +2 to −2 were calculated, in a supercell of 108 atoms whose images lie 9.8 Å apart. There, at one mean-value k-point, away from Γ, VASP relaxed nine defect structures with PBEsol, and then, with r²SCAN+rVV10, the best at each charge that the defect held. A relaxation stops, often at its first step in the second functional, once it is predicted to gain under 4 meV more in the first or 8 meV in the second, and that gain is counted. One that runs out of steps may have up to 50 meV left. The size correction (after Kumagai and Oba) uses a static permittivity taken as 6.6 to 16.1 by axis. In our DFT code's perturbation theory with r²SCAN a polar vibration is too near zero in frequency to fix the permittivity, and that vibration is taken as real and very soft.", "VASP then ran HSE06 on two of the defect's structures and on the perfect cell, with the atoms held. Those are the states that were stable in r²SCAN or might become so, and the hybrid hasn't tested any other charge. The valence-band top is the perfect cell's highest level, moved by r²SCAN's step from its k-point to the true top, and the gap of 0.7 eV is HSE06's by our DFT code.", "Its levels in HSE06 aren't settled, since not every run finished soundly.", "Counting from the valence-band top, the study from r²SCAN+rVV10's energies, in the same gap, has no level in the gap.", "These further numbers aren't settled. HSE06 has only a state at a charge of 0, and so no level.", "The remaining notes are on the crystal's structure and ground state.", "The crystal's relaxation began in space group P3m1 with 12 atoms in the primitive cell, and ended within 0.03 Å of the higher symmetry of space group P-6m2.", "In r²SCAN+rVV10, a gap as narrow as this crystal's is often half the real one, or less."]}, "run_times": {"this_property": ["Our DFT code, r²SCAN single point, 2 runs (12 atoms): 7 s (49 k-points) and 17 s (288 k-points) on 4 vCPUs (AMD EPYC).", "Our DFT code, r²SCAN single point with band energies (12 atoms, 200 k-points, bands at 79 k-points): 16 s on 16 vCPUs (AMD EPYC).", "Our DFT code, r²SCAN single point with band energies, 2 runs (12 atoms): 17 s (162 k-points, bands at 4 k-points) and 21 s (200 k-points, bands at 27 k-points) on 4 vCPUs (AMD EPYC).", "Our DFT code, HSE06 single point with band energies (12 atoms, 128 k-points, bands at 1 k-point): 90 s on 16 vCPUs (AMD EPYC).", "Our DFT code, HSE06 single point (12 atoms, 128 k-points): 58 s on 16 vCPUs (AMD EPYC).", "Our DFT code, r²SCAN DFPT Γ-point phonons, permittivity and Born charges with their ground state (12 atoms, 288 k-points, further k-points of its own for the field's response): 91 s on 16 vCPUs (AMD EPYC).", "pydefect, finite-size charge corrections, 9 runs: 2 to 4 s each on 4 vCPUs, summing to 25 s.", "Its runs, timed or not, include those on the perfect crystal, and the semilocal search for the defect's structures."]}}